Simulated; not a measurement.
{"formula": "Rb4Cd3SnBr12", "space_group": "Im-3m", "property": "orbital make-up of the electronic states", "method": {"name": "r²SCAN+rVV10, with Löwdin's projections of the states", "program": "our DFT code", "known_error": "In our tests on 61 crystals, our DFT code and VASP agreed within 0.05 eV on a centre and 1 point on a share nine times in ten, but another choice of orbitals often changes a share by 10 to 60% of itself, and typically moves a centre by 0.1 eV, or by 0.3 for an early metal's d and 0.7 for a metal's p."}, "notes": ["Our DFT code projects the states on free atoms' orbitals, made orthogonal by Löwdin's method, and our own script averages over energy, so counts and shares are approximate.", "A shell's centre is the mean energy of the middle 80% of its filled states, over all its element's atoms, and its marks are the means around their 10% and 90% points. Its count includes its share of the bonds, so a formally empty shell has one too.", "In our tests against measurement (in arXiv:1505.05245 and arXiv:2007.11150), r²SCAN put the d states of Zn and Cd 1.6 to 3.2 eV too high.", "Energies are from the valence-band top, and states are counted down to −17 eV. A shell may have gaps between its marks, so its centre is a mean and needn't be a level. Weight in a distant band can pull a mark far out, and the centre too.", "The shares of the highest filled and the lowest empty state are means over any states that are degenerate with them. Those within 0.3 eV can differ, since a flatter band nearby can outweigh that state.", "These states are calculated without spin–orbit coupling, which would split Br 4p, Rb 4p and Sn 5p.", "The remaining notes are on the crystal's structure and ground state.", "The gap of a halide in r²SCAN+rVV10 is typically 25 to 35% too narrow, by our tests."], "caution": "Some of these results are doubtful; see the notes after them.", "structure": {"cell": {"a": 11.063}, "sites": [["Rb", "8c", 0.25, 0.25, 0.25], ["Cd", "6b", 0, 0.5, 0.5], ["Sn", "2a", 0, 0, 0], ["Br", "12d", 0.25, 0, 0.5], ["Br", "12e", 0.2567, 0, 0]], "relaxed_in": "r²SCAN+rVV10", "starting_structure": "a calculated one from the Alexandria database"}, "values": {"filled_shells": {"Rb 4p": {"electrons_per_atom": 6.0, "centre_eV": -10.92, "lower_mark_eV": -10.9, "upper_mark_eV": -10.9}, "Cd 4d": {"electrons_per_atom": 10.0, "centre_eV": -8.55, "lower_mark_eV": -8.8, "upper_mark_eV": -8.3}, "Sn 5s": {"electrons_per_atom": 1.9, "centre_eV": -5.34, "lower_mark_eV": -9.4, "upper_mark_eV": -0.6}, "Sn 5p": {"electrons_per_atom": 1.5, "centre_eV": null, "lower_mark_eV": null, "upper_mark_eV": -2.7}, "Br 4p": {"electrons_per_atom": 5.6, "centre_eV": -2.63, "lower_mark_eV": -4.5, "upper_mark_eV": -1.7}}, "shares_within_0.3_eV_of_the_valence_band_top_percent": {"Br 4p": 65, "Sn 5s": 28, "Cd 4d": 3, "the rest": 4}, "shares_within_0.3_eV_of_the_conduction_band_bottom_percent": {"Sn 5p": 18, "Br 4p": 18, "Sn 5s": 2, "the rest": 62}, "shares_of_the_highest_filled_state_percent": {"Br 4p": 67, "Sn 5s": 27, "Cd 4d": 3, "the rest": 3}, "shares_of_the_lowest_empty_state_percent": {"Sn 5p": 19, "Br 4p": 16, "the rest": 65}}, "ground_state": {"method": "r²SCAN+rVV10", "program": "our DFT code", "energy_above_hull_meV_per_atom": 51, "magnetic_order": "none"}, "notes_on_the_results": {"notes": ["Part of Sn 5p lies far down, among the s bands, which pull its lower mark down to −15.2 eV, and can pull its centre too, which comes out at −5.98 eV, so neither is given as a value.", "The highest energy at which Rb 4p holds most of the states is −10.89 eV, and the next band begins 1.95 eV above that.", "The rest of the states lies in shells that aren't named, such as most elements' outer s, or in no orbital, as between the atoms. At the conduction-band bottom it is so large that the named shells are a poor description. Most metals' empty p shells aren't projected on, so their neighbours' counts and shares take in part of that weight."]}, "run_times": {"this_property": ["Our DFT code, r²SCAN+rVV10 single point with density of states (20 atoms, 4×4×4 k-mesh, 7×7×7 k-mesh for the density of states): 14 s on 16 vCPUs (AMD EPYC)."]}}